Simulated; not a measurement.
{"formula": "C11H7Co2N3O7", "space_group": "P-1", "property": "band gap and magnetic moments under pressure", "method": {"name": "r²SCAN+rVV10, from cells of slightly less and more volume with the shape and atoms relaxed, at 0 K", "program": "dft", "known_error": "In our tests of r²SCAN on nine mostly stiff crystals without moments, the gap's dE/d ln V was on average 1.0 eV from the measured one and its dE/dP 7 meV per GPa, though a soft crystal's error per GPa can be many times that, and those tests say nothing of a magnet's slopes."}, "notes": ["The remaining notes are on the crystal's structure and ground state.", "Without a U, the gap in r²SCAN+rVV10 of a compound with moments on an open d shell can be several times too narrow.", "r²SCAN+rVV10 can choose the wrong magnetic order, or give one to a crystal that really has none."], "caution": "The crystal's structure or ground state is in some doubt; see the notes after the results.", "values": {"gap_slope_with_pressure_meV_per_GPa": null, "gap_slope_with_log_volume_eV": null, "least_direct_gap_slope_with_log_volume_eV": null, "log_moment_slope_with_log_volume": null, "hydrostatic_bulk_modulus_GPa": null}, "structure": {"cell": {"a": 7.652, "b": 9.275, "c": 9.639, "alpha": 64.76, "beta": 88.07, "gamma": 73.77}, "sites": [["Co", "1a", 0, 0, 0], ["Co", "1f", 0.5, 0, 0.5], ["Co", "2i", 0.223, 0.2815, 0.1583], ["C", "2i", 0.1593, 0.537, 0.8292], ["C", "2i", 0.1789, 0.7512, 0.5665], ["C", "2i", 0.1971, 0.5845, 0.6647], ["C", "2i", 0.2126, 0.969, 0.3067], ["C", "2i", 0.218, 0.7961, 0.4141], ["C", "2i", 0.2365, 0.0024, 0.7444], ["C", "2i", 0.2504, 0.4639, 0.6088], ["C", "2i", 0.264, 0.676, 0.3587], ["C", "2i", 0.2763, 0.5109, 0.4536], ["C", "2i", 0.3125, 0.3864, 0.3884], ["C", "2i", 0.3911, 0.8131, 0.9499], ["O", "2i", -0.0066, 0.7579, 0.1322], ["O", "2i", 0.0538, 0.644, 0.8649], ["O", "2i", 0.1796, 0.0223, 0.1636], ["O", "2i", 0.2457, 0.0633, 0.3619], ["O", "2i", 0.2393, 0.388, 0.9255], ["O", "2i", 0.2457, 0.4399, 0.2496], ["O", "2i", 0.4004, 0.24, 0.475], ["N", "2i", 0.2274, 0.9301, 0.8974], ["N", "2i", 0.3939, 0.9344, 0.7046], ["N", "2i", 0.4947, 0.8128, 0.8372], ["H", "2i", 0.1118, 0.2617, 0.903], ["H", "2i", 0.0923, 0.6542, 0.1574], ["H", "2i", 0.1369, 0.8439, 0.6103], ["H", "2i", 0.13, 0.1052, 0.6625], ["H", "2i", 0.2665, 0.3339, 0.6845], ["H", "2i", 0.2931, 0.7131, 0.2403], ["H", "2i", 0.438, 0.7291, 0.0686]], "relaxed_in": "r²SCAN+rVV10", "starting_structure": "a measured one from the Crystallography Open Database"}, "ground_state": {"method": "r²SCAN+rVV10", "program": "dft", "energy_above_hull_meV_per_atom": 179, "band_gap_eV": 1.61, "magnetic_order": "ferrimagnetic", "kind_of_order_is_decided_in_this_method": false}, "notes_on_the_results": {"notes": ["Under pressure the structure rearranges, with atoms moving by up to 0.18 Å, so the numbers that follow may be far off, and don't count as results. With 2% less and more volume (steps of 0.02 in ln V), and the shape and atoms relaxed, in the same magnetic order, the pressure changes by +0.63 and −0.64 GPa, which is a bulk modulus of 31.9 GPa. Each 1% of volume changes a by 0.87%, b by 0.29% and c by 0.02%, and the angles too. The r²SCAN+rVV10 gap changes by +17 meV when squeezed and by −19 meV when stretched, so dE/d ln V is −0.89 eV and dE/dP is 28.0 meV per GPa. The least direct gap changes by −18 meV when squeezed and by +14 meV when stretched, so its dE/d ln V is 0.81 eV and its dE/dP is −25.4 meV per GPa. The integral of the spin density's size, which is 0.20 μB per atom, changes by −0.07% when squeezed and by +0.07% when stretched, so d ln m/d ln V is 0.03. The net moment doesn't change.", "The remaining notes are on the crystal's structure and ground state.", "The crystal's relaxation moved far from the starting structure.", "The magnetic order is undecided, since the lowest states are too close to rank with confidence."]}, "run_times": {"this_property": ["r²SCAN+rVV10 relaxation in a fixed cell, 9 runs (60 atoms, 72 k-points, spin-polarised): from 4.7 min (6 steps) to 6.7 min (9 steps) on 16 vCPUs (AMD EPYC), summing to 50 min.", "r²SCAN+rVV10 single point with band energies, 3 runs (60 atoms, 72 k-points, spin-polarised): from 1.9 min (bands at 66 k-points) to 2.8 min (bands at 67 k-points) on 16 vCPUs (AMD EPYC), summing to 7.0 min.", "Together these used 15 vCPU-hours."]}}